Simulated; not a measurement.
{"property": "capture of carriers at a defect's level", "host": "zinc-blende ZnSe", "formula": "ZnSe", "space_group": "F-43m", "defect": "Ag on a site of Zn", "symbol": "Ag_Zn", "level": "(0/-1)", "series": ["Capture at the levels of Ag_Zn in zinc-blende ZnSe", "Capture at the (0/-1) level of Ag_Zn in zinc-blende ZnSe, alone and with a neighbouring defect", "Capture at the (0/-1) level of defects on a site of Zn in zinc-blende ZnSe", "Capture at the (0/-1) level of Ag on a cation's site, in several hosts"], "method": "Every value is calculated by DFT, and not measured, in our plane-wave PAW DFT code. Each is under its method's name: the screened hybrid HSE06; DD-r²SCAN, which is r²SCAN with a share of 1/ε∞ = 0.156 of unscreened exact exchange; the middle-range hybrid HISS; or plain r²SCAN, whose gap is too narrow. The cell has 216 sites, on r²SCAN's lattice, with one mean-value k-point and smooth cutoffs centred on 330 eV (HSE06 and HISS) and 420 eV (DD-r²SCAN and r²SCAN). The defect's runs and the band edges take large frozen cores for Se. Each charge's start came from a search of many sites, shapes and spins in r²SCAN and HSE06. HSE06 relaxed those starts. To find two states that a downhill path joins, one charge's structure is then given the other charge and relaxed. Each method relaxed both states at those spins, and followed each along the line through the minima, with closed shells kept unpolarised. Lower electronic states were searched for at both minima's structures, and not at the other points. The points take a looser SCF tolerance than the default, which moved a test's energy by under 0.2 meV. Where the carrier leaves its orbital on the defect, the difference of the two curves is extended as a straight line. Levels have Kumagai and Oba's correction (Phys. Rev. B 89, 195205), and count from that method's own band edges. The ions beyond the cell are added, as a second vibration that a point charge displaces, to the relaxation energies, Huang–Rhys factors, light, barriers and cross-sections. Cross-sections follow Alkauskas, Yan and Van de Walle (Phys. Rev. B 90, 075202), on each method's anharmonic curves. All take HSE06's electron–phonon coupling with the bands within 26 meV of the edge, uncorrected for the cell's charge, and a point charge's Sommerfeld factor at HSE06's harmonic mean mass. That analysis is by our own code. There is no spin–orbit coupling, dispersion term, vibrational entropy or narrowing of the gap by vibrations.", "lab_check": {"result": "This kind missed most of the marks that were set before it was compared with measurements. Only its levels passed. The figures are HSE06's, mostly for Si, Ge and GaN, and no gate oxide or silicon nitride was checked.", "levels": "Passed in HSE06 and DD-r²SCAN, and missed in the other two. 55 of 57 were found, and missed by 0.13 eV on average (10% of the gap), and by up to 0.67. DD-r²SCAN's missed by 0.13, HISS's by 0.18 and r²SCAN's by 0.28. Differences within a host missed by 0.14 eV, which is 90% of their mean size, though those over 0.2 eV had the right sign in 93% of pairs. The only three in oxides (Ga₂O₃ and ZnO) were all about 0.4 eV too shallow (34 to 71% of their depth). HSE06's gaps of GaN and AlN are 8% too narrow, and the other hybrids' 5 to 16% too wide. Oxides' gaps may be further off.", "relaxation_energies": "Missed. 20 were too large by 0.17 eV on average (53% of the measured mean), as an offset and not a factor, and the other hybrids' were larger still. In GaN about 0.07 eV of that comes from how the measured ones are defined. Changes within a host were good to 28%, and those over 0.1 eV had the right sign in 96% of pairs. Ten phonon energies were 37% too low, largely as they leave out the ions beyond the cell.", "light": "Missed. All 16 energies were too low, by 0.45 eV on average (17%; DD-r²SCAN's missed by 12% and HISS's by 11%) and by up to 1.3 in ZnO, though changes over 0.2 eV within a host all had the right sign. Ten widths in GaN were within 11% on average, but their order was unreliable.", "cross_sections": "Missed badly. 30 of 44 got a value. The 16 that release under three times their relaxation energy were off by a median factor of 10, and by up to 10⁵. The other 14 were off by a median factor of about 6,000, and by up to 10¹⁰ or more, nearly all too low, as were all 7 at attractive centres.", "barriers": "Missed. The cross-sections' own had a value for only 11, which missed by 0.02 eV on average, or as much as their size. Of the 16 classical barriers on the curves, 8 were under 0.1 eV, and the rest were 0.12 to 2.3 eV. So a high barrier or a small cross-section here doesn't show that the real capture is slow."}, "known_error": "A random sample, of 69 levels of 25 defects, was repeated in HSE06 in a cell about twice as large, at one k-point. In gaps over 2 eV the levels moved by 0.3% of the gap on average, the relaxation energies by 1.5% of their mean and the barriers by 5% of theirs. In narrower gaps those were 1.3%, 7% and 27%, the last mostly in a few cases. Cross-sections typically moved under twofold, but at worst by over 10⁵ (in Ge). By the later, fuller set of those repeats, about one in nine distances between the minima, and one in seven Huang–Rhys factors, moved by 10% or more. Searching 26 crossings in all coordinates changed their barriers by about 20% of their mean, and lowered 5 by over 0.1 eV. In a small cell, VASP's HSE06 repeated 172 sums of the two relaxation energies to 0.3% of their mean in the wider gaps, and to 0.5% in the narrower. In one more it ended in another electronic state, and was 55% higher. A barrier that rests on an extended curve is rough. Searching 47 defects again, with three times the random moves, found a state that was over 0.1 eV lower at 5 of their 154 stable charges (3%), all in oxides.", "definitions": "Q is the mass-weighted distance along the straight line from the higher charge's minimum (x = 0) to the lower's (x = 1). A charge's relaxation energy is its energy at the other's structure above its own minimum. Its phonon energy is from the cell's curvature along Q about that minimum, and its Huang–Rhys factor counts the phonons in its relaxation. A barrier on the curves is the least classical energy at which the two states meet, with the carrier at its band's edge. Tunnelling or a crossing off the line can make a real activation energy far lower, and a repulsive centre's field adds to it. Marcus's is (released − λ)²/4λ, for the mean relaxation energy λ, where the two are within twofold. A capture is inverted if it releases more than the final charge's relaxation energy. Light's energies are vertical ones, between the level and that band's edge. They're given where they lie in the gap and both charges keep the carrier on the defect, and don't show that it glows. A width is at half height, for a Gaussian. It takes one vibration along the line for all those in the cell, and so is narrower than they would give wherever soft and stiff ones both take part. A cross-section is for direct capture by many phonons alone, into one final structure, and is the coefficient over √(3kT/m), with the density-of-states mass. It leaves out capture through excited or hydrogen-like states, other vibrations, Auger capture and light, so a real one can be far larger. The carrier is taken to be in its band, though many oxides trap holes by themselves. A host's atom between the sites, with an empty site beside it, has sometimes just swung aside by about 1 Å, with its bonds whole. A small v is a vacancy.", "band_gap_eV": {"HSE06": 2.42, "DD-r²SCAN": 2.81, "HISS": 2.86, "r²SCAN": 1.87}, "level_above_valence_band_eV": {"HSE06": 0.39, "DD-r²SCAN": 0.54, "HISS": 0.45, "r²SCAN": 0.28}, "distance_between_the_minima_u½Å": {"HSE06": 2.24, "DD-r²SCAN": 2.18, "HISS": 2.31, "r²SCAN": 1.61}, "longest_move_of_an_atom_Å": {"HSE06": 0.08, "DD-r²SCAN": 0.08, "HISS": 0.09, "r²SCAN": 0.06}, "part_of_each_relaxation_energy_from_ions_beyond_the_cell_eV": 0.06, "states": [{"charge": 0, "net_spin_μB": 1, "structure_in_HSE06": "One Ag lies on a 4-fold site of Zn, with 4 Se at 2.57 to 2.58 Å.", "relaxation_energy_eV": {"HSE06": 0.15, "DD-r²SCAN": 0.15, "HISS": 0.18, "r²SCAN": 0.1}, "phonon_energy_meV": {"HSE06": 12, "DD-r²SCAN": 13, "HISS": 14, "r²SCAN": 12}, "Huang_Rhys_factor": {"HSE06": 9.0, "DD-r²SCAN": 9.0, "HISS": 11.0, "r²SCAN": 5.2}}, {"charge": -1, "net_spin_μB": 0, "structure_in_HSE06": "One Ag lies on a 4-fold site of Zn, with 4 Se at 2.59 Å.", "relaxation_energy_eV": {"HSE06": 0.17, "DD-r²SCAN": 0.18, "HISS": 0.22, "r²SCAN": 0.12}, "phonon_energy_meV": {"HSE06": 14, "DD-r²SCAN": 14, "HISS": 16, "r²SCAN": 13}, "Huang_Rhys_factor": {"HSE06": 10.0, "DD-r²SCAN": 10.0, "HISS": 12.0, "r²SCAN": 6.1}}], "electron_capture": {"reaction": "Ag_Zn(0) + e⁻ → Ag_Zn(-1)", "centre": "neutral", "energy_released_eV": {"HSE06": 2.03, "DD-r²SCAN": 2.27, "HISS": 2.41, "r²SCAN": 1.59}, "barrier_rests_on_an_extended_curve_in": "r²SCAN", "barrier_on_the_curves_eV": {"HSE06": "over 2.5", "DD-r²SCAN": "over 2.5", "HISS": "over 2.5", "r²SCAN": "over 2.5"}, "Marcus's_barrier_eV": {"HSE06": "over 2.5", "DD-r²SCAN": "over 2.5", "HISS": "over 2.5", "r²SCAN": "over 2.5"}, "emitted_light_eV": {"HSE06": 1.86, "DD-r²SCAN": 2.1, "HISS": 2.2, "r²SCAN": 1.48}, "its_width_at_0_K_eV": {"HSE06": 0.14, "DD-r²SCAN": 0.14, "HISS": 0.16, "r²SCAN": 0.12}, "absorbed_light_that_frees_the_carrier_eV": {"HSE06": 2.18, "DD-r²SCAN": 2.42, "HISS": 2.6, "r²SCAN": 1.69}, "doubts_on_the_cross_section": "In HSE06 the capture releases over three times its relaxation energy, where one vibration gives far too little, and other routes usually take over. The coupling along the line is very weak, as it is where symmetry forbids it, so other vibrations, or a band just past the edge, may carry the capture.", "direct_multiphonon_cross_section_at_300_K_cm²": {"HSE06": "under 1e-24", "DD-r²SCAN": "under 1e-24", "HISS": "under 1e-24", "r²SCAN": "under 1e-24"}, "in_HSE06": {"coupling_eV_per_u½Å": 0.0009, "coupling_taken_at": "Ag_Zn(-1)", "Sommerfeld_factor_at_300_K": 1.0}}, "hole_capture": {"reaction": "Ag_Zn(-1) + h⁺ → Ag_Zn(0)", "centre": "attractive", "energy_released_eV": {"HSE06": 0.39, "DD-r²SCAN": 0.54, "HISS": 0.45, "r²SCAN": 0.28}, "barrier_rests_on_an_extended_curve_in": "HSE06, DD-r²SCAN, HISS and r²SCAN", "Marcus's_barrier_eV": {"HSE06": 0.08, "DD-r²SCAN": 0.21, "HISS": 0.08, "r²SCAN": 0.07}, "emitted_light_eV": {"HSE06": 0.24, "DD-r²SCAN": 0.39, "HISS": 0.27, "r²SCAN": 0.18}, "its_width_at_0_K_eV": {"HSE06": 0.12, "DD-r²SCAN": 0.13, "HISS": 0.13, "r²SCAN": 0.11}, "absorbed_light_that_frees_the_carrier_eV": {"HSE06": 0.56, "DD-r²SCAN": 0.71, "HISS": 0.66, "r²SCAN": 0.4}, "direct_multiphonon_cross_section_at_300_K_cm²": {"HSE06": 1.7e-14, "DD-r²SCAN": 1.6e-16, "HISS": 1.5e-14, "r²SCAN": 2.2e-14}, "its_range_among_the_hybrids_in_decades": 2.0, "in_HSE06": {"coupling_eV_per_u½Å": 0.021, "coupling_taken_at": "Ag_Zn(0)", "Sommerfeld_factor_at_300_K": 9.2, "coefficient_at_300_K_cm³_per_s": 2e-07, "cross_section_cm²": {"150 K": 5.7e-15, "450 K": 2.9e-14}, "its_activation_energy_near_300_K_eV": 0.04}}, "agreement_between_methods": {"the_level_lies": {"in the gap's lower half": "HSE06, DD-r²SCAN, HISS and r²SCAN"}, "the_lower_barrier_on_the_curves_is": {"the hole's": "HSE06, DD-r²SCAN, HISS and r²SCAN"}, "the_electron's_capture_is": {"inverted": "HSE06, DD-r²SCAN, HISS and r²SCAN"}, "the_hole's_capture_is": {"inverted": "HSE06, DD-r²SCAN, HISS and r²SCAN"}, "range_of_λ_among_the_hybrids_as_percent_of_its_mean": 23}, "atoms_in_HSE06": {"orbital_that_takes_the_carrier": "By Löwdin's projections at x = 0.5 and one k-point, which can make like atoms differ, it has 26% on Se3 (mostly p), 12% on Ag1 (mostly d), 11% on Se1 (mostly p) and 7% on Se2 (mostly p), and 13% on the half of the atoms that is furthest from the defect.", "bonds_and_near_distances_that_change_most_Å_from_0_to_-1": ["Zn3–Se3 2.464 → 2.403", "Zn5–Se3 2.457 → 2.403", "Zn1–Se1 2.452 → 2.403", "Zn6–Se3 2.443 → 2.403", "Zn2–Se2 2.442 → 2.403", "Zn4–Se1 2.427 → 2.403"], "columns": "atom | place at x = 0, in Å from the defect's middle | move to x = 1, in Å | moments at x = 0 and 1, in μB | Bader charges likewise", "nearest_atoms": ["Ag1 | 0.00 0.00 0.00 | 0.01 0.01 0.03 | 0.17 0.00 | 0.33 0.27", "Se1 | -1.47 1.55 -1.42 | -0.02 -0.05 -0.05 | 0.11 0.00 | -0.75 -0.81", "Se2 | 1.54 -1.48 -1.43 | -0.04 -0.01 -0.04 | 0.07 0.00 | -0.78 -0.81", "Se3 | 1.49 1.51 1.46 | 0.01 -0.01 0.06 | 0.25 0.00 | -0.67 -0.81", "Se4 | -1.48 -1.48 1.51 | -0.01 -0.01 0.01 | 0.02 0.00 | -0.81 -0.81", "Zn1 | -2.82 0.02 -2.78 | -0.02 0.02 -0.04 | 0.01 0.00 | 0.85 0.85", "Zn2 | 0.03 -2.83 -2.79 | 0.01 0.00 -0.03 | 0.01 0.00 | 0.85 0.85", "Zn3 | 2.84 -0.02 2.84 | 0.01 0.06 0.02 | 0.01 0.00 | 0.85 0.85", "Zn4 | 0.00 2.87 -2.82 | -0.02 -0.02 0.01 | 0.00 0.00 | 0.85 0.85", "Zn5 | -0.03 2.85 2.85 | 0.06 0.00 0.01 | 0.01 0.00 | 0.85 0.85", "Zn6 | 2.88 2.88 -0.01 | -0.03 -0.03 0.07 | 0.01 0.00 | 0.85 0.85", "Zn7 | -2.88 2.89 0.03 | 0.05 -0.04 -0.03 | 0.00 0.00 | 0.85 0.85"]}, "curves_in_HSE06": {"columns": "x | Q in u½Å | the cell's energy in eV above its own minimum, of Ag_Zn(0) | of Ag_Zn(-1). Brackets mark a point that the curve leaves out, as one charge's electrons are changing their state there or before it, and a dash one that wasn't obtained.", "points": ["-5.48 | -12.29 | 2.587 | 4.102", "-3.98 | -8.93 | 1.391 | 2.521", "-2.60 | -5.82 | 0.598 | 1.360", "-1.27 | -2.84 | 0.143 | 0.559", "0.00 | 0.00 | 0.000 | 0.112", "0.25 | 0.56 | 0.005 | 0.063", "0.50 | 1.12 | 0.022 | 0.028", "0.75 | 1.68 | 0.048 | 0.007", "1.00 | 2.24 | 0.086 | 0.000", "2.10 | 4.72 | (0.311) | 0.145", "3.24 | 7.26 | – | 0.610", "4.36 | 9.78 | – | 1.410", "5.51 | 12.36 | – | 2.611"]}, "host_crystal": {"primitive_cell_Å": ["2.8333 -2.8333 0.0000", "-2.8333 0.0000 -2.8333", "2.8333 2.8333 0.0000"], "supercell_matrix": [[-3, 0, 3], [-3, 0, -3], [-3, -6, -3]], "nearest_image_Å": 17, "means_over_directions_in_r²SCAN": {"optical_permittivity": 6.41, "static_permittivity": 9.46, "mean_longitudinal_optical_phonon_meV": 31}, "masses_of_one_band_and_valley_in_HSE06": {"electron": {"density_of_states": 0.13, "harmonic_mean": 0.13}, "hole": {"density_of_states": 0.92, "harmonic_mean": 0.28}}}, "run_times": ["HSE06 relaxation and search for lower electronic states in our DFT code, 3 runs (216 atoms): 28 to 42 s each on one H100.", "HSE06 in our DFT code: both charges' relaxations, the points of both curves, and the searches for lower electronic states (216 atoms): 361 s on one H100.", "HSE06 relaxation of the perfect supercell, and band edges in the primitive cell, in our DFT code (216 atoms): 13 s on one H100.", "HSE06 electron–phonon couplings with the band edges in our DFT code (216 atoms): 232 s on one H100.", "DD-r²SCAN in our DFT code: both charges' relaxations, the points of both curves, and the searches for lower electronic states (216 atoms): 519 s on one H100.", "DD-r²SCAN relaxation of the perfect supercell, and band edges in the primitive cell, in our DFT code (216 atoms): 17 s on one H100.", "HISS in our DFT code: both charges' relaxations, the points of both curves, and the searches for lower electronic states (216 atoms): 400 s on one H100.", "HISS relaxation of the perfect supercell, and band edges in the primitive cell, in our DFT code (216 atoms): 23 s on one H100.", "r²SCAN in our DFT code: both charges' relaxations, the points of both curves, and the searches for lower electronic states (216 atoms): 2,207 s on 32 vCPUs (AMD EPYC 9755).", "r²SCAN relaxation of the perfect supercell, and band edges in the primitive cell, in our DFT code (216 atoms): 50 s on 32 vCPUs (AMD EPYC 9755)."]}